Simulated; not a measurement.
{"formula": "Cd2ZnSe3", "space_group": "Imm2", "property": "point defect", "of": {"defect": "interstitial H"}, "method": {"name": "r²SCAN+rVV10 supercell at one k-point, searched from several starting structures in PBEsol, corrected for its size, and set against HSE06's band edges", "program": "VASP 6.6.1, with our DFT code for the band edges and the permittivity, and pydefect 0.10.1 for the correction", "known_error": "Hydrogen's levels were 0.07 eV from measured ones on average in eight semiconductors; formation energies were 0.5 eV off for Schottky and Frenkel pairs, nearly all in halides, and a like calculation of neutral oxygen vacancies was 0.8 eV off."}, "notes": ["Charges from +1 to −1 were calculated, in a supercell of 48 atoms whose images lie 10.3 Å apart. There, at one mean-value k-point, away from Γ, VASP relaxed twelve defect structures with PBEsol, and then, with r²SCAN+rVV10, the best at each charge that the defect held. A relaxation stops, often at its first step in the second functional, once it is predicted to gain under 4 meV more in the first or 8 meV in the second, and that gain is counted. One that runs out of steps may have up to 50 meV left. The size correction (after Kumagai and Oba) uses a static permittivity of 9.7 to 9.9 by axis.", "H₂ is taken as no richer than at 1000 K and 1 bar, and all else is at 0 K.", "Only its likeliest places were calculated, so a lower one may have been missed. Only the nearest neighbours are listed, so longer bonds may be left out.", "The remaining notes are on the crystal's structure and ground state.", "The gap in r²SCAN+rVV10 is typically 20 to 30% too narrow, by our tests."], "structure": {"cell": {"a": 4.179, "b": 12.61, "c": 5.976}, "sites": [["Cd", "4d", 0, 0.3367, 0], ["Zn", "2a", 0, 0, 0.0014], ["Se", "2b", 0, 0.5, 0.7237], ["Se", "4d", 0, 0.1586, 0.7676]], "relaxed_in": "r²SCAN+rVV10", "starting_structure": "a calculated one from the Alexandria database"}, "values": {"host_band_gap_eV": 1.71, "stable_charges": [1, -1], "transition_levels": [{"charges": "+1/-1", "above_valence_band_eV": 1.49, "below_conduction_band_eV": 0.22}], "formation_energy_with_fermi_level_at_valence_band_top_eV": {"+1": 0.67, "-1": 3.64}, "formation_energy_with_fermi_level_in_mid_gap_eV": 1.53, "growth_for_these_energies": {"favours_the_defect": "most", "chemical_potentials_from_elements_at_0_K_eV": {"H": -0.71}, "in_equilibrium_with": ["H₂ gas at 1000 K and 1 bar"]}}, "ground_state": {"method": "r²SCAN+rVV10", "program": "our DFT code", "energy_above_hull_meV_per_atom": 8, "magnetic_order": "none"}, "notes_on_the_results": {"notes": ["Aligned by the mean electrostatic potential, HSE06's valence-band top lies 0.29 eV below r²SCAN+rVV10's, and its conduction-band bottom 0.25 eV above r²SCAN+rVV10's, whose gap is 1.17 eV with the supercell's settings. Unless it is said below, a deep level stays put while those edges move, so its depth changes by that edge's shift.", "The level (+1/−1) takes more than one electron at once (negative U), and there the charge 0 lies 0.21 eV higher by a hydrogen-like estimate.", "At a charge of +1, it has 1 Se at 1.49 Å, and one Zn atom has moved 0.8 Å away from it. At a charge of −1, it has 1 Zn at 1.71 Å and 2 Cd at 2.26 to 2.30 Å, and one Zn atom has moved 0.8 Å towards it."]}, "run_times": {"this_property": ["Our DFT code, r²SCAN single point, 2 runs (6 atoms): 7 s (64 k-points) and 7 s (243 k-points) on 4 vCPUs.", "Our DFT code, r²SCAN single point with band energies (6 atoms, 64 k-points, bands at 78 k-points): 6 s on 16 vCPUs (AMD EPYC).", "Our DFT code, r²SCAN single point with band energies, 2 runs (6 atoms, bands at 4 k-points): 8 s (64 k-points) and 11 s (135 k-points) on 4 vCPUs.", "Our DFT code, HSE06 single point (6 atoms, 135 k-points): 52 s on 16 vCPUs (AMD EPYC).", "Our DFT code, r²SCAN DFPT Γ-point phonons, permittivity and Born charges with their ground state (6 atoms, 144 k-points, 576-point k-mesh for the density and further k-points of its own for the field's response): 87 s on 16 vCPUs (AMD EPYC).", "pydefect, finite-size charge corrections, 16 runs: 2 to 3 s each on 4 vCPUs (AMD EPYC), summing to 46 s.", "Its runs, timed or not, include those on the perfect crystal, and any on an element, but not those behind its hull of competing phases."]}}